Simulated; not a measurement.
{"step": "CH3CH(CH3)O* → CH3C(CH3)O* + H*", "face": "Ir(111)", "about": "Part of a network of reactions for the thermal atomic layer deposition of Ir on itself. The slab was cut from the crystal at rev-vdW-DF2's lattice (a = 3.859 Å), and is 11.1 Å thick, with its lowest 67% of atoms held. In rev-vdW-DF2's tests of this slab with Cl, CO and an adatom, a finer k-mesh than the energies' moved an energy of adsorption by up to 0.02 eV (1.0%), a wider cell (where the site was the same) by 0.05 eV (2.3%), and more held layers by 0.06 eV (2.9%), where the percentages are of those energies' mean size.", "method": "Plane-wave PAW DFT in our DFT code. rev-vdW-DF2 made the structures and vibrations, from starts that learned potentials proposed, and r²SCAN+rVV10, optB88-vdW and RPBE are single points on those structures. optB88-vdW is close kin to rev-vdW-DF2, so their agreement shows little, and RPBE has no dispersion, so it binds large fragments too weakly. A star marks what is adsorbed. Each fragment is alone in its cell on a clean face, where a film that grows is crowded and rough. Energies are electronic, with no zero-point energy unless they say so. The slab is Ir96, with its lowest 64 atoms held, in a cell of 1.03 nm² by 30 Å, with a dipole correction. Its k-mesh is 2×2 shifted for structures and 3×3 shifted for energies, which are extrapolated from a Gaussian smearing of 0.2 eV. Each energy had a search for lower electronic states. rev-vdW-DF2's also tested for a magnet, and the other methods have spin only where it found one. Wavenumbers are with the slab held still, so by the reduced mass the stretch of a bond to one of its atoms is too low, by up to about half where that atom is much the lighter. Reactants and products are each at their lowest found, and apart, from runs that aren't among those timed here. Atoms count as bonded within 1.22 times the sum of their covalent radii plus 0.1 Å, and hollows of different stacking aren't told apart.", "search": "The learned potential PET-MAD began 18 scans and 40 guesses with the bonds half made, and refined the lowest, which it also tried at 24 other places. Another learned potential climbed from 32 copies of the lowest tops. DFT tried 1 of the lowest paths, and a lower one may exist. Moves between sites and conformers are taken to be faster than the step. One calculator jumped between all these structures, which is the likely cause of any warning on its trajectory's energy.", "known_errors": ["Against 15 barriers of small molecules on Ru, Rh, Ir and NiAl, derived from measurements (three are those of functionals that match molecular beams, one of them RPBE), the mean absolute error was 0.41 eV (46% of the mean size) in rev-vdW-DF2, 0.50 (55%) in r²SCAN+rVV10, 0.35 (39%) in optB88-vdW and 0.16 (18%) in RPBE. On average rev-vdW-DF2 put the 7 from the gas 0.56 eV (77%) too low, the 5 splittings on the surface 0.29 eV (31%) too low and the 3 recombinations 0.28 eV (22%) too high. In rev-vdW-DF2, 29 differences between them of over 0.2 eV (0.87 on average) were 58% off, and 86% had the right sign. So rev-vdW-DF2 missed our pass mark (0.2 eV and 25%, with differences under 50% off and 85% right in sign). RPBE met it. Trends between faces are barely tested. No measured case had a halogen, a precursor or a large ligand, or was on Mo or a silicide.", "A random 162 steps were searched again on PET-MAD alone, about three times as hard and from another seed. In rev-vdW-DF2 its top was over 0.1 eV lower (about 14% of a typical barrier) in 24, and that much higher in 11. Only 10 of the lower ones were converged saddles that lead to the products, and those were at most 0.5 eV lower.", "As a test of the program alone, VASP made r²SCAN+rVV10 single points on the same structures for 1099 steps of smaller fragments without spin. Its barriers differed from our DFT code's by a mean 0.004 eV (0.6% of their mean size), and by at most 0.03."], "outcome": "The top is a saddle that was converged on DFT's forces, with a negative curvature along its mode. DFT relaxations from its two sides gave the structures before and after it. Those could stop at 0.05 eV/Å, so either may be a shelf and no true minimum.", "top_above_the_reactants_eV": {"rev-vdW-DF2": 0.25, "r²SCAN+rVV10": 0.25, "optB88-vdW": 0.28, "RPBE": 0.2, "range": "0.08 eV, 33% of their mean size (0.03 eV without RPBE)"}, "reaction_energy_eV": {"rev-vdW-DF2": -0.27, "r²SCAN+rVV10": -0.34, "optB88-vdW": -0.19, "RPBE": -0.04, "range": "0.30 eV, 143% of their mean size (0.15 eV without RPBE)", "signs": "agree"}, "rates": {"about": "By transition-state theory, at kT/h over the highest in free energy of the top and the two sides, with no tunnelling, diffusion or count of equivalent paths. Where two fragments meet, a constant is per site, and is to be multiplied by both coverages. The adsorbate's atoms vibrate harmonically on a rigid slab, with imaginary modes and those under 50 cm⁻¹ raised to that, which understates the entropy of what is loosely bound.", "°C": [200, 300, 400], "forward": {"rev-vdW-DF2_zero_point_change_to_the_top_eV": -0.19, "rev-vdW-DF2_prefactor_over_the_top_at_300_°C_per_s": "6.1e+12", "log10_rate_constant_per_s": {"rev-vdW-DF2": [12.0, 12.2, 12.4], "r²SCAN+rVV10": [12.0, 12.2, 12.4], "optB88-vdW": [11.7, 11.9, 12.1], "RPBE": [12.5, 12.6, 12.7], "range": [0.8, 0.7, 0.6], "range_without_RPBE": [0.3, 0.3, 0.3]}}, "backward": {"rev-vdW-DF2_zero_point_change_to_the_top_eV": -0.03, "rev-vdW-DF2_prefactor_over_the_top_at_300_°C_per_s": "4.2e+13", "log10_rate_constant_per_s": {"rev-vdW-DF2": [8.3, 9.3, 10.0], "r²SCAN+rVV10": [7.6, 8.7, 9.5], "optB88-vdW": [8.8, 9.7, 10.3], "RPBE": [11.3, 11.8, 12.1], "range": [3.7, 3.1, 2.6], "range_without_RPBE": [1.2, 1.0, 0.8]}}}, "in_rev-vdW-DF2": {"apart": {"CH3CH(CH3)O*": "O to 3 Ir", "CH3C(CH3)O*": "C to 1 Ir; O to 2 Ir", "H*": "H to 1 Ir"}, "along_the_path": {"before": {"eV_against_the_top_on_the_structures_mesh": -0.11, "parting_C5–H6_Å": 1.18, "bonded": "O to 1 Ir"}, "top": {"eV_against_the_top_on_the_structures_mesh": 0.0, "parting_C5–H6_Å": 1.54, "bonded": "H to 1 Ir; O to 1 Ir"}, "after": {"eV_against_the_top_on_the_structures_mesh": -0.48, "parting_C5–H6_Å": 3.18, "bonded": "H to 1 Ir; O to 1 Ir"}}, "at_the_top": {"bonds_to_the_slab_Å": {"H6–Ir(s)": [1.69], "O11–Ir(s)": [2.08]}, "own_bonds_Å": {"C1–C5": 1.51, "C5–C7": 1.51, "C5–O11": 1.3}, "bader_charge_e": -0.19, "bader_charges_e": {"C1": 0.01, "C5": 0.73, "C7": 0.02, "O11": -1.05}, "work_function_eV": {"clean": 5.75, "with_it": 4.78}, "d_band_centre_of_the_bonded_atoms_when_clean_eV": -2.13, "largest_move_of_a_slab_atom_Å": 0.08, "wavenumbers_cm-1": "525i 66 87 100 143 180 199 213 310 409 480 595 710 817 881 934 995 1024 1188 1282 1329 1342 1382 1394 1419 1424 1632 2861 2931 2949 3004 3030 3041", "structure_Å": "C1 0.00 0.00 3.19; H2 -1.05 0.20 3.44; H3 0.32 0.71 2.40; H4 0.63 0.18 4.07; C5 0.23 -1.43 2.76; H6 -0.91 -1.52 1.73; C7 -0.29 -2.52 3.67; H8 -0.26 -3.49 3.16; H9 0.37 -2.57 4.55; H10 -1.31 -2.30 4.01; O11 1.32 -1.73 2.13; Ir(s) -1.17 -1.47 0.06; Ir(s) 1.57 -1.47 0.08"}}, "run_times": ["a search for a fragment's poses with the learned potential PET-MAD (107 atoms): 661 s on 16 vCPUs (AMD EPYC).", "a search for a step's saddles with the learned potential PET-MAD (107 atoms): 1,624 s on 16 vCPUs (AMD EPYC).", "rev-vdW-DF2 search for a saddle and its ends in our DFT code, with the learned potential PET-MAD choosing the steps (107 atoms): 1,030 s on 16 vCPUs (AMD EPYC).", "rev-vdW-DF2 relaxation of a slab in our DFT code (96 atoms): 58 s on 16 vCPUs (AMD EPYC).", "rev-vdW-DF2 single point on a slab in our DFT code, with a search for lower electronic states, 3 runs (96 to 107 atoms): 37 to 721 s each on 16 vCPUs (AMD EPYC).", "r²SCAN+rVV10 single point on a slab in our DFT code, with a search for lower electronic states, 2 runs (96 to 107 atoms): 276 to 370 s each on 16 vCPUs (AMD EPYC).", "optB88-vdW single point on a slab in our DFT code, with a search for lower electronic states, 2 runs (96 to 107 atoms): 70 to 137 s each on 16 vCPUs (AMD EPYC).", "RPBE single point on a slab in our DFT code, with a search for lower electronic states, 2 runs (96 to 107 atoms): 52 to 98 s each on 16 vCPUs (AMD EPYC).", "searches for saddles and their ends with a learned potential, and not DFT (107 atoms): 18 s on one shared H100.", "rev-vdW-DF2 force constants of an adsorbate by finite differences in our DFT code, 2 runs (107 atoms): 1,148 to 1,460 s each on 16 vCPUs (AMD EPYC)."]}